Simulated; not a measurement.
{"material": "W₂B on c-BN(001)", "family": "contacts to nitride semiconductors", "design": {"semiconductor": "c-BN", "face": "(001)", "contact": "W2B"}, "name": "W₂B on c-BN(001)", "semiconductor": "c-BN", "semiconductor_face": "(001)", "contact": "W2B", "contact_structure": "relaxed from COD 1511333", "contact_space_group": "I4/mcm", "spin": "none, so any magnetic order is left out", "terminating_element": null, "segregated_element": null, "method": "Periodic cells of alternating semiconductor and contact, each with two interfaces and its own orientation of the contact, which takes the strain. The learned potential PET-MAD chose each cell's endings and arrangement. Our DFT code then relaxed all but the semiconductor's middle in r²SCAN (PAW, 480 eV). A barrier joins r²SCAN's Fermi level to the bulk's HSE06 band edges through the electrostatic potential in that middle, with spin–orbit coupling in the valence edge. It and the interface energy are means of the cell's two interfaces. The interface energy is against the bulk semiconductor and the strained contact, whose strain energy is the learned potential's, at the chemical potentials given, which are in the middle of any range that is left free, and against the pure element for any added atoms. That with no reservoir has each cell at the potentials that favour it least, of those that the two crystals allow. A relaxation has settled once its forces are under 0.12 eV/Å and the next step promises under 0.03 eV, or once they are under 0.35 eV/Å and two steps have gained under 0.03 eV.", "check_against_measurements": {"summary": "This method failed its comparison with measurements on such contacts. Against published electron barriers of 13 contacts on GaN and AlN, it was 1.16 eV off (root mean square), though studies of n-type and p-type layers differ by more than that among themselves. Within one study, the difference between two contacts was 1.00 eV off, which is worse than the 0.42 eV of predicting none. AlGaN₂, BN, most compounds and interface energies are unchecked. That comparison came before the search was made to favour stoichiometric faces, and a rerun of most of its cases was still worse than predicting none. The calculated gaps of GaN and AlN are 3.15 and 5.61 eV, against a measured 3.43 (Liu et al., MRS Proceedings) and 6.02 (Physical Review B 82, 075208, 2010). So these values are this method's, and aren't known to be a real contact's.", "properties": {}}, "notes": ["with one cell, the barrier is that of the arrangement found, and another search could give a different one", "every interface is clean and at 0 K; the search lets the outer 3 to 4 Å of each crystal mix, which for a reactive metal can take up most or all of the contact, as that may be only 11 Å thick", "the search is short and can miss the lowest arrangement, and the barriers have no image lowering or band bending", "the k-mesh is shifted to leave out the zone's centre, so states at a band's very edge aren't sampled; a negative barrier means that the Fermi level lies in the band, and its size is rough", "VASP supplied the band edges' small steps from the k-mesh to the true extrema, and the spin–orbit shift", "in choosing the cells, any more or less N than a stoichiometric face has was priced at whichever end of the semiconductor's range of chemical potentials favours it least"], "electron_barrier_eV": 3.14, "hole_barrier_eV": 2.64, "hse06_band_gap_eV": 5.78, "interface_energy_J_per_m2": 4.53, "interface_energy_with_no_reservoir_J_per_m2": 4.82, "values_are": "means over the cells", "cells_without_a_result": 0, "barrier_standard_error_eV": 0.27, "barrier_standard_error_is": "from the 0.27 eV by which such a contact's cells usually scatter", "chemical_potentials_against_the_elements_eV": {"B": -0.4, "N": -2.24, "W": -0.2}, "cells": [{"contact_face": "(001)", "contact_strains_percent": [2.8, 2.8], "area_angstrom2": 32.6, "formula": "B55N48W20", "electron_barrier_eV": 3.14, "hole_barrier_eV": 2.64, "interface_energy_J_per_m2": 4.53, "k_mesh": [6, 6, 1], "largest_force_eV_per_angstrom": 0.239, "relaxation_settled": true, "thickest_mixed_layer_angstrom": 0.0, "contact_atoms": 30, "contact_atoms_over_3.6_angstrom_from_the_semiconductors": 16, "structure_from_the_learned_potential": {"lattice_angstrom": [[2.555, 5.11, 0.0], [-5.11, 2.555, 0.0], [2.659, 0.11, 28.755]], "species": ["B", "B", "W", "W", "W", "W", "B", "N", "N", "N", "N", "B", "B", "B", "B", "B", "N", "N", "N", "N", "N", "B", "B", "B", "B", "B", "N", "N", "N", "N", "N", "B", "B", "B", "B", "B", "N", "N", "N", "N", "N", "B", "B", "B", "B", "B", "N", "N", "N", "N", "N", "B", "B", "B", "B", "B", "N", "N", "N", "N", "N", "B", "B", "B", "B", "B", "N", "N", "N", "N", "N", "B", "B", "B", "B", "B", "N", "N", "N", "N", "N", "B", "B", "B", "B", "B", "N", "N", "N", "N", "N", "B", "B", "B", "B", "B", "N", "N", "N", "N", "B", "W", "W", "W", "W", "B", "B", "W", "W", "W", "W", "B", "B", "W", "W", "W", "W", "B", "B", "W", "W", "W", "W"], "cartesian_positions_angstrom": [[-2.535, 5.005, -10.956], [-1.277, 1.171, -10.771], [1.273, 4.073, -9.76], [-0.934, 6.33, -9.71], [-4.177, 3.859, -9.697], [-1.306, 3.385, -9.594], [-1.286, 1.27, -8.922], [-1.267, 5.004, -8.118], [-3.795, 5.18, -8.119], [-3.892, 2.536, -8.077], [1.267, 5.218, -8.01], [-2.525, 5.112, -7.257], [-0.025, 5.097, -7.208], [2.538, 5.103, -7.184], [0.179, 2.575, -7.158], [-2.718, 2.557, -7.172], [-2.555, 3.825, -6.333], [0.001, 1.306, -6.316], [-2.569, 1.296, -6.325], [-0.011, 3.823, -6.314], [-2.558, 6.384, -6.299], [-1.286, 1.295, -5.417], [-1.283, 3.82, -5.412], [1.288, 3.828, -5.397], [-1.293, 6.392, -5.404], [-3.832, 3.842, -5.393], [1.276, 5.119, -4.517], [-3.841, 2.562, -4.504], [-1.281, 5.107, -4.518], [-3.831, 5.11, -4.5], [-1.284, 2.557, -4.507], [-0.003, 5.107, -3.613], [-2.557, 2.557, -3.604], [-2.555, 5.108, -3.604], [-0.005, 0.002, -3.604], [-0.004, 2.556, -3.604], [0.0, 6.387, -2.71], [-2.555, 3.832, -2.71], [-2.555, 6.387, -2.71], [0.0, 1.278, -2.71], [0.0, 3.832, -2.71], [1.278, 3.832, -1.807], [-1.278, 1.278, -1.807], [-1.278, 3.832, -1.807], [-1.278, 6.387, -1.807], [-3.832, 3.832, -1.807], [1.278, 5.11, -0.903], [-1.278, 2.555, -0.903], [-1.278, 5.11, -0.903], [-3.832, 2.555, -0.903], [-3.832, 5.11, -0.903], [-2.555, 5.11, 0.0], [0.0, 0.0, 0.0], [0.0, 2.555, 0.0], [0.0, 5.11, 0.0], [-2.555, 2.555, 0.0], [-2.555, 6.387, 0.903], [0.0, 1.278, 0.903], [0.0, 3.832, 0.903], [0.0, 6.387, 0.903], [-2.555, 3.832, 0.903], [-1.278, 3.832, 1.807], [-1.278, 6.387, 1.807], [-3.832, 3.832, 1.807], [1.278, 3.832, 1.807], [-1.278, 1.278, 1.807], [-1.278, 5.11, 2.71], [-3.832, 2.555, 2.71], [-3.832, 5.11, 2.71], [1.278, 5.11, 2.71], [-1.278, 2.555, 2.71], [0.001, 2.557, 3.605], [0.002, 5.111, 3.608], [-2.554, 2.55, 3.617], [-2.557, 5.109, 3.609], [0.001, 0.004, 3.606], [0.002, 3.836, 4.507], [0.005, 1.278, 4.507], [-2.557, 6.386, 4.508], [-2.546, 1.274, 4.523], [-2.561, 3.832, 4.522], [1.273, 3.838, 5.395], [-1.269, 3.848, 5.402], [-1.275, 6.373, 5.404], [-1.256, 1.277, 5.414], [-3.848, 3.831, 5.42], [-1.27, 5.112, 6.303], [-1.264, 2.551, 6.316], [1.251, 2.564, 6.321], [-3.845, 2.544, 6.323], [1.29, 5.114, 6.33], [-2.555, 7.505, 7.173], [-0.018, 2.736, 7.169], [-2.543, 5.101, 7.194], [-2.535, 2.531, 7.211], [0.009, 5.145, 7.265], [-2.655, 3.823, 8.013], [-2.531, 6.338, 8.083], [-0.066, 3.874, 8.125], [-2.43, 1.298, 8.123], [-3.824, 3.834, 8.918], [-0.82, 1.257, 9.599], [1.258, 3.495, 9.701], [-1.214, 6.733, 9.711], [-1.511, 3.841, 9.762], [-3.719, 3.836, 10.777], [0.107, 5.134, 10.963], [0.12, 2.932, 12.09], [-2.471, 2.178, 12.071], [-2.036, 5.112, 12.053], [2.24, 5.173, 12.006], [0.108, 5.114, 13.095], [-3.724, 3.832, 13.337], [-1.145, 6.794, 14.369], [1.356, 3.438, 14.383], [-0.769, 1.251, 14.385], [-1.574, 3.86, 14.387], [-3.734, 3.835, 15.423], [0.103, 5.115, 15.664], [0.16, 2.982, 16.753], [-2.458, 2.152, 16.709], [-2.078, 5.101, 16.671], [2.276, 5.136, 16.691]]}, "structure_relaxed_in_r2scan": {"lattice_angstrom": [[2.555, 5.11, 0.0], [-5.11, 2.555, 0.0], [2.652, 0.067, 28.761]], "species": ["B", "B", "W", "W", "W", "W", "B", "N", "N", "N", "N", "B", "B", "B", "B", "B", "N", "N", "N", "N", "N", "B", "B", "B", "B", "B", "N", "N", "N", "N", "N", "B", "B", "B", "B", "B", "N", "N", "N", "N", "N", "B", "B", "B", "B", "B", "N", "N", "N", "N", "N", "B", "B", "B", "B", "B", "N", "N", "N", "N", "N", "B", "B", "B", "B", "B", "N", "N", "N", "N", "N", "B", "B", "B", "B", "B", "N", "N", "N", "N", "N", "B", "B", "B", "B", "B", "N", "N", "N", "N", "N", "B", "B", "B", "B", "B", "N", "N", "N", "N", "B", "W", "W", "W", "W", "B", "B", "W", "W", "W", "W", "B", "B", "W", "W", "W", "W", "B", "B", "W", "W", "W", "W"], "cartesian_positions_angstrom": [[-2.581, 5.058, -10.922], [-1.304, 1.214, -10.726], [1.275, 4.129, -9.724], [-0.969, 6.322, -9.704], [-4.204, 3.911, -9.692], [-1.308, 3.398, -9.685], [-1.304, 1.353, -8.834], [-1.265, 4.987, -8.131], [-3.788, 5.185, -8.117], [-3.913, 2.548, -8.089], [1.256, 5.246, -7.988], [-2.524, 5.103, -7.288], [-0.04, 5.088, -7.222], [2.531, 5.109, -7.188], [0.173, 2.578, -7.188], [-2.732, 2.551, -7.2], [-2.563, 3.815, -6.338], [-0.0, 1.315, -6.309], [-2.587, 1.286, -6.324], [-0.012, 3.822, -6.315], [-2.555, 6.381, -6.305], [-1.298, 1.299, -5.422], [-1.29, 3.812, -5.427], [1.288, 3.829, -5.41], [-1.301, 6.388, -5.404], [-3.836, 3.84, -5.399], [1.273, 5.118, -4.521], [-3.841, 2.559, -4.505], [-1.281, 5.1, -4.517], [-3.829, 5.113, -4.507], [-1.283, 2.556, -4.508], [-0.003, 5.11, -3.613], [-2.56, 2.554, -3.607], [-2.558, 5.11, -3.608], [-0.007, 0.002, -3.608], [-0.0, 2.554, -3.608], [0.0, 6.387, -2.71], [-2.555, 3.832, -2.71], [-2.555, 6.387, -2.71], [0.0, 1.278, -2.71], [0.0, 3.832, -2.71], [1.278, 3.832, -1.807], [-1.278, 1.278, -1.807], [-1.278, 3.832, -1.807], [-1.278, 6.387, -1.807], [-3.832, 3.832, -1.807], [1.278, 5.11, -0.903], [-1.278, 2.555, -0.903], [-1.278, 5.11, -0.903], [-3.832, 2.555, -0.903], [-3.832, 5.11, -0.903], [-2.555, 5.11, 0.0], [0.0, 0.0, 0.0], [0.0, 2.555, 0.0], [0.0, 5.11, 0.0], [-2.555, 2.555, 0.0], [-2.555, 6.387, 0.903], [0.0, 1.278, 0.903], [0.0, 3.832, 0.903], [0.0, 6.387, 0.903], [-2.555, 3.832, 0.903], [-1.278, 3.832, 1.807], [-1.278, 6.387, 1.807], [-3.832, 3.832, 1.807], [1.278, 3.832, 1.807], [-1.278, 1.278, 1.807], [-1.278, 5.11, 2.71], [-3.832, 2.555, 2.71], [-3.832, 5.11, 2.71], [1.278, 5.11, 2.71], [-1.278, 2.555, 2.71], [0.001, 2.559, 3.61], [0.001, 5.111, 3.609], [-2.554, 2.556, 3.613], [-2.556, 5.115, 3.608], [0.002, 0.002, 3.606], [0.006, 3.841, 4.508], [0.004, 1.276, 4.51], [-2.557, 6.388, 4.508], [-2.542, 1.28, 4.514], [-2.555, 3.836, 4.514], [1.275, 3.844, 5.405], [-1.266, 3.85, 5.407], [-1.271, 6.373, 5.406], [-1.256, 1.276, 5.424], [-3.843, 3.826, 5.42], [-1.263, 5.115, 6.308], [-1.251, 2.553, 6.314], [1.254, 2.567, 6.312], [-3.83, 2.537, 6.324], [1.307, 5.12, 6.34], [-2.539, 7.502, 7.198], [-0.009, 2.743, 7.191], [-2.542, 5.102, 7.195], [-2.518, 2.531, 7.216], [0.019, 5.155, 7.289], [-2.673, 3.823, 7.989], [-2.534, 6.326, 8.091], [-0.065, 3.893, 8.118], [-2.421, 1.309, 8.127], [-3.893, 3.826, 8.832], [-0.826, 1.26, 9.674], [1.215, 3.488, 9.696], [-1.196, 6.718, 9.7], [-1.555, 3.839, 9.729], [-3.76, 3.824, 10.726], [0.065, 5.109, 10.924], [0.139, 2.957, 12.064], [-2.546, 2.148, 12.05], [-2.069, 5.054, 12.047], [2.225, 5.172, 12.031], [0.078, 5.111, 13.142], [-3.753, 3.842, 13.327], [-1.163, 6.822, 14.378], [1.312, 3.424, 14.393], [-0.774, 1.242, 14.368], [-1.617, 3.879, 14.378], [-3.759, 3.843, 15.432], [0.075, 5.125, 15.616], [0.134, 2.968, 16.73], [-2.539, 2.153, 16.711], [-2.078, 5.055, 16.701], [2.222, 5.186, 16.706]]}}], "notes_on_the_results": {"notes": ["the search could add or remove atoms at the chemical potentials given, as if from a reservoir, and the interface energy includes what that gained; had the two crystals been their only source, with pure elements left over, the same cells would give 4.82 J/m², or less if those elements reacted in turn"]}, "run_times": ["structure search with the learned potential PET-MAD (123 atoms): 973 s on 16 vCPUs (AMD EPYC).", "r²SCAN relaxation in our DFT code (123 atoms): 121 s on 16 vCPUs (AMD EPYC).", "r²SCAN single point in our DFT code (123 atoms): 231 s on 16 vCPUs (AMD EPYC)."]}